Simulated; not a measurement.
{"defect": "a vacancy of O", "place": "4.7 Å into the amorphous HfO₂ from interface 2, the N face, (000-1), of GaN under HfO₂", "stack": "HfO₂ on GaN(0001)", "series": ["the O vacancy in a stack of HfO₂ on GaN(0001), by its depth at interface 2, the N face, (000-1), of GaN under HfO₂"], "model": "The clean cell has 263 atoms and is 11.5 × 11.5 Å in the plane. It repeats 13 Å of GaN and 10 Å of amorphous HfO₂, with no vacuum. The cell is a periodic stack of 13 Å of GaN(0001), at its own r²SCAN lattice in the plane, and 10 Å of amorphous HfO₂, of about 9.7 g/cm³. The channel's two faces have 14 Ga–O, 12 N–Hf, 3 N–H and 1 Ga–H bonds. The film has just enough oxygen to close every shell. The learned potentials NEP89 and PET-MAD melted the film and cooled it over about 110 ps, with restraints that kept the faces' chosen bonds, the layers and a small dipole, and kept it from crystallising. It was chosen from several such quenches for a clean gap and a weak field in the channel, in r²SCAN. r²SCAN made and undid 12 defects in it, to let it settle, and relaxed its atoms and its period. A real interface has many local structures, and this is only one model.", "method": "Plane-wave PAW DFT in our DFT code, with waves that fade out about a cutoff of 510 eV and end at 561, the one k-point (¼, ¼, ¼) and 0.01 eV of Gaussian smearing. The meta-GGA r²SCAN and the screened hybrid HSE06 each relaxed all the atoms, at a fixed lattice. The learned potential PET-MAD, which knows no charge, relaxed 34 starts near this site and proposed 4 forms. Rough neutral single points, and then the relaxed states' orbitals, suggested which charges could be stable with the Fermi level between about -0.9 and 4.6 eV on HSE06's scale below. No charge past ±4 was tried, nor past ±2 in a cell that differs from the clean one only by an O atom or an added H. r²SCAN relaxed the likeliest forms, and some that were built by rule, with the charge +2, +1 or 0. In each charge that it held, it also relaxed any new form among the lowest two that another learned potential found from those forms and 32 or more distortions. That search had two rounds, whose starts and forms are counted together, repeats included. The second had more and other distortions, and handed up to twice as many forms to r²SCAN. HSE06 relaxed the lowest of them and further starts, with the charge +2, +1 or 0. Each charge's lowest state was then solved again, in every functional, with a free spin and a search for lower electronic states. A charge counts only if it stays at the defect. Its periodic images are removed by this study's own solution of Komsa and Pasquarello's model, with a Gaussian charge and a fitted dipole between layers of calculated permittivity, lined up at the far atoms. As a check, HSE06 relaxed each state again in a cell of twice the area, without that search. A layer's band edges are calculated apart, in the same functional on a k-mesh, and lined up by the potential at its inner atoms. They are the bulk material's, and lack a thin layer's confinement, though a monolayer's are those of the lone sheet. A crystal's have r²SCAN's shift from spin–orbit coupling, which nothing else has, and a glass's lie in the tails of its bands. No energy has vibrations or temperature.", "known_errors": "Against 10 measured levels of dangling bonds at Si and SiC under SiO₂, HSE06 was 0.58 eV off on average (28% of the gap). That failed our check, as it did no better between like cases than predicting no change. On Si its +1/0 levels were on average 0.31 eV too low (28%), and its 0/−1 levels 0.13 eV too high (12%). On SiC those of a C adatom over a second-layer C, which may not be the measured centre, were 2.01 eV too high (62%). On the hollow site, which was tried afterwards, its +1/0 level was 0.43 eV too low (13%), and its 0/−1 level 0.92 eV too high (28%). Against 46 measured levels of main-group defects in bulk crystals, placed in the middle of such stacks' channels, HSE06 gave a value for 43, and was 0.13 eV off on average (7% of the gap). That missed our marks, but beat predicting no change between like cases. Against 24 measured levels of transition metals placed likewise, HSE06 was 0.18 eV off on average (13% of the gap). That passed our check. Against 9 measured levels in insulators, which are less surely assigned, HSE06 gave a value for 7, and was 0.54 eV off on average (8% of the insulator's calculated gap), mostly too low. That missed our marks, but beat predicting no change between like cases. Against 36 measured valence offsets at insulators, HSE06 was 0.73 eV off on average (36% of their size), mostly too low. That missed our marks, but beat predicting no change between like cases. HSE06's isotropic hyperfine couplings were a median of 22% from 9 measured ones. That missed our marks, but beat predicting no change between like cases. This stack's HSE06 barrier for holes from GaN into amorphous HfO₂, at its (0001) face, is 0.45 eV (75%) over the median of 5 laboratories' measurements, which span 1.1 eV. This stack's HSE06 barrier for holes from GaN into amorphous HfO₂, at its (000-1) face, is 0.71 eV (51%) under one laboratory's measurement. A 4×4 k-mesh moved r²SCAN's formation energies of seven defects by up to 0.03 eV (about 1%) in a stack on Si that is 12 Å wide, and a Si vacancy's by 0.18 eV (about 5%) in one of 11 Å. The search for forms had one round unless the method says two, and it can miss a lower one, above all in a glass. After one round, a harder search put some charge over 0.1 eV lower in r²SCAN in 18 of 70 random defects, by 0.55 eV on average (19% of those formation energies) and up to 1.3. After two, a third round did so in 8 of 50 others, by 0.47 eV on average (23% of those formation energies) and up to 1.0. A state with fewer than two unpaired electrons had our DFT code's light search for lower electronic states, and its standard one lowered none of 180 such states. In 139 defects, VASP's r²SCAN levels on the same structures differed by 0.02 eV on average (0.8% of the first layer's HSE06 gap).", "notes": ["In HSE06's charge +2 the atoms that have moved or rebonded reach nearly or right across the cell, so that form may need its own periodic images. ", "No vacancy was annealed. An ionic glass can close up around an ionised one, so charge +2 may reach lower forms, which would raise its levels. In two bulk cells of amorphous IGZO, anneals gained 0.5 to 0.9 eV, though much of that may have been the glass's own ageing.", "The defect may have further levels in its own layer's wider gap, since a charge whose orbital lies in the bands of GaN can't be kept on it here.", "A level within about 1 eV of an edge of amorphous HfO₂ may be that of a carrier which the glass traps by itself, beside the defect.", "At a level outside the gap of GaN, one of the two charges would in time give its carrier to those bands. It stays at the defect here, since this thin cell's gap is wider or its own atoms hold it."], "conventions": "Edges, levels and orbitals count from each functional's own valence edge of GaN, where that layer comes nearest to the defect. A formation energy has the Fermi level there, and exchanges atoms with O₂ molecules. Atoms keep their numbers in the clean stack. The near atoms' places count from the defect's centre, with z across the layers. Each is at its periodic image nearest that, so a bond may cross the cell's edge. An IAO charge is an atom's charge in our DFT code's intrinsic atomic orbitals. A distortion includes any shift of whole layers against each other, which so small a cell can exaggerate.", "the_site_in_the_clean_stack_in_HSE06": {"atoms": [{"atom": "O256", "bonds_angstrom": ["Hf 2.058", "Hf 2.074", "Hf 2.108"], "bond_angles_degrees": [106.5, 107.2, 124.2], "iao_charge": -0.76}], "distances_between_its_neighbours_angstrom": [3.31, 3.37, 3.68]}, "band_edges_eV": {"HSE06": {"GaN": {"valence": 0.0, "conduction": 3.21}, "amorphous HfO₂": {"valence": -0.92, "conduction": 4.64}}, "HISS": {"GaN": {"valence": 0.0, "conduction": 4.06}, "amorphous HfO₂": {"valence": -1.08, "conduction": 5.27}}, "TASK": {"GaN": {"valence": 0.0, "conduction": 3.11}, "amorphous HfO₂": {"valence": -0.78, "conduction": 4.53}}, "r²SCAN": {"GaN": {"valence": 0.0, "conduction": 2.36}, "amorphous HfO₂": {"valence": -0.72, "conduction": 3.72}}, "G₀W₀ from HSE06, in the bulk crystal, on HSE06's scale, with no like correction to the defect's levels": {"known_error": "G₀W₀'s edges aren't shown to be better than the hybrids'. It has no vertex terms or vibrations, its gap of Si is 1.41 eV, or 26% over the 1.12 measured at room temperature, and a start from r²SCAN made seven crystals' gaps 6 to 15% narrower.", "GaN": {"valence": -0.8, "conduction": 3.11}}}, "lowest held charges as the Fermi level rises through the gap of GaN": {"HSE06": ["+2"], "HISS": ["+2", "0"], "TASK": ["+2"], "r²SCAN": ["+2"]}, "charge_transition_levels": [{"charges": "+2/+1", "eV": {"HSE06": 3.78, "HISS": 4.11, "TASK": 3.64, "r²SCAN": 3.18}, "against GaN": {"over the conduction edge": ["HSE06", "HISS", "TASK", "r²SCAN"]}, "in_HSE06": {"both_charges_can_be_the_lowest": false, "mass_weighted_distortion_angstrom_root_u": 11.0, "note": "The two charges differ in their bonds, so the distortion and any relaxation energy include that rebonding, which may have a barrier.", "from the edges of GaN, eV": {"over_valence": 3.78, "under_conduction": -0.57}, "from the edges of amorphous HfO₂, eV": {"over_valence": 4.7, "under_conduction": 0.86}, "at the fixed atoms of charge +1": {"vertical_level_eV": 2.07, "relaxation_energy_eV": 1.71}}}, {"charges": "+2/0", "eV": {"HSE06": 3.51, "HISS": 3.9, "TASK": 3.3, "r²SCAN": 2.93}, "against GaN": {"over the conduction edge": ["HSE06", "TASK", "r²SCAN"], "in the gap": ["HISS"]}, "in_HSE06": {"both_charges_can_be_the_lowest": true, "mass_weighted_distortion_angstrom_root_u": 18.4, "note": "The two charges differ in their bonds, so the distortion and any relaxation energy include that rebonding, which may have a barrier.", "from the edges of GaN, eV": {"over_valence": 3.51, "under_conduction": -0.3}, "from the edges of amorphous HfO₂, eV": {"over_valence": 4.43, "under_conduction": 1.13}}}, {"charges": "+1/0", "eV": {"HSE06": 3.24, "HISS": 3.69, "TASK": 2.96, "r²SCAN": 2.67}, "against GaN": {"over the conduction edge": ["HSE06", "r²SCAN"], "in the gap": ["HISS", "TASK"]}, "in_HSE06": {"both_charges_can_be_the_lowest": false, "mass_weighted_distortion_angstrom_root_u": 10.1, "note": "The two charges differ in their bonds, so the distortion and any relaxation energy include that rebonding, which may have a barrier.", "from the edges of GaN, eV": {"over_valence": 3.24, "under_conduction": -0.03}, "from the edges of amorphous HfO₂, eV": {"over_valence": 4.16, "under_conduction": 1.4}, "at the fixed atoms of charge 0": {"vertical_level_eV": 2.04, "relaxation_energy_eV": 1.2}, "eV in a cell of twice the area": 3.23}}], "U = E(q+1) + E(q−1) − 2E(q), in eV, by q": {"+1": {"HSE06": -0.54, "HISS": -0.41, "TASK": -0.68, "r²SCAN": -0.51}}, "charge_states": [{"charge": "+2", "formation_energy_eV": {"HSE06": -0.69, "HISS": -1.03, "r²SCAN": 0.69}, "in_HSE06": {"net_spin_moment_mu_B": 0, "atoms": [{"atom": "Hf187", "bonds_angstrom": {"O175": 1.926, "O259": 1.994, "O210": 2.06, "O180": 2.113, "O191": 2.141}, "iao_charge": 1.54, "iao_charge_in_the_clean_stack": 1.55}, {"atom": "Hf263", "bonds_angstrom": {"O258": 1.994, "O183": 2.016, "O251": 2.054, "O248": 2.067, "O191": 2.213, "O225": 2.344, "O240": 2.778}, "iao_charge": 1.52, "iao_charge_in_the_clean_stack": 1.54}, {"atom": "Hf261", "bonds_angstrom": {"O239": 2.018, "O209": 2.081, "O232": 2.085, "O190": 2.113, "O248": 2.186, "O193": 2.189}, "iao_charge": 1.58, "iao_charge_in_the_clean_stack": 1.59}, {"atom": "O152", "bonds_angstrom": {"Ga137": 1.92, "Hf223": 2.08, "Hf238": 2.176}, "bond_angles_degrees": [111.1, 111.1, 124.4], "iao_charge": -0.77, "iao_charge_in_the_clean_stack": -0.79}, {"atom": "Hf222", "bonds_angstrom": {"O156": 2.028, "O179": 2.123, "O211": 2.131, "O235": 2.156, "O218": 2.289, "O153": 2.313, "O193": 2.559, "O234": 2.624}, "iao_charge": 1.65, "iao_charge_in_the_clean_stack": 1.64}, {"atom": "O176", "bonds_angstrom": {"Hf223": 2.009, "Hf221": 2.158, "Hf184": 2.271, "Hf194": 2.612}, "bond_angles_degrees": [94.1, 96.8, 100.2, 105.9, 117.9, 136.4], "iao_charge": -0.76, "iao_charge_in_the_clean_stack": -0.77}, {"atom": "Hf238", "bonds_angstrom": {"O155": 1.927, "O158": 2.037, "O218": 2.114, "O173": 2.12, "O152": 2.176, "O195": 2.269}, "iao_charge": 1.54, "iao_charge_in_the_clean_stack": 1.52}, {"atom": "Hf178", "bonds_angstrom": {"O240": 2.019, "O199": 2.031, "O205": 2.041, "O248": 2.102, "O171": 2.217, "O225": 2.292}, "iao_charge": 1.53, "iao_charge_in_the_clean_stack": 1.51}], "distances_across_the_defect_angstrom": {"Hf263–Hf261": 3.85, "Hf187–Hf263": 3.87, "Hf187–Hf261": 4.29}, "new_bonds_angstrom": {"O176–Hf221": 2.16, "Hf184–O186": 2.63, "O193–Hf222": 2.56, "Hf222–O234": 2.62, "O225–Hf263": 2.34, "Hf228–O247": 2.57}, "broken_bonds_angstrom": {"O152–Hf222": 2.96, "O176–Hf238": 3.0, "Hf178–O186": 3.33, "Hf184–O235": 2.85, "Hf226–O233": 3.37}, "largest_move_of_a_host_atom_angstrom": {"within 5 Å": 0.68, "beyond": 0.65}, "included_correction_for_periodic_images_eV": 0.2, "near_atoms_angstrom": {"O248": [1.28, -1.2, 0.56], "O191": [1.3, 1.77, 0.84], "Hf261": [-0.29, -2.26, -0.54], "Hf187": [1.24, 1.67, -1.3], "Hf263": [1.12, 0.04, 2.21], "O210": [-0.59, 2.41, -0.68], "O232": [0.5, -1.3, -2.22], "O239": [-2.18, -1.56, -0.52], "O183": [-0.43, 1.27, 2.6], "Hf212": [-0.48, 2.88, 1.3], "O180": [2.82, 0.31, -1.61], "O259": [0.07, 1.48, -2.91], "O190": [-1.08, -2.78, 1.35], "O246": [-2.6, 0.95, -1.85], "O262": [-2.45, 2.21, 0.94], "O251": [-0.05, -1.17, 3.38], "Hf178": [3.33, -1.6, 0.74], "O240": [3.71, 0.32, 1.24], "O211": [-2.1, -1.46, -3.21], "O199": [3.13, -2.47, -1.09], "O258": [2.26, 1.32, 3.23], "O209": [0.59, -4.15, -0.39], "O193": [-1.12, -3.52, -2.13], "O175": [1.7, 3.36, -2.11], "O225": [2.83, -1.38, 2.96], "O205": [3.27, -3.49, 1.52], "O195": [-1.7, 4.19, -2.39], "O171": [5.16, -1.02, -0.38], "O179": [-4.44, -1.54, -2.42], "O234": [-4.26, -3.3, -0.82], "Hf222": [-3.37, -3.16, -3.28], "O173": [-4.01, 3.17, -2.57], "Hf221": [3.76, 4.29, -1.28], "O156": [-2.09, -3.35, -4.84], "O218": [-2.97, -5.23, -2.39], "Hf238": [-3.36, 4.72, -3.85], "Hf184": [-4.41, -5.42, -0.77], "O153": [-4.69, -2.22, -4.94], "Hf194": [-5.7, 2.61, -3.6], "O155": [-1.8, 5.08, -4.92], "O235": [-5.36, -3.95, -3.02], "O158": [-4.29, 3.32, -5.0], "O176": [5.51, 4.9, -2.39], "O152": [-4.34, -5.46, -4.88], "Hf223": [5.27, -5.54, -3.97], "Ga137": [-4.5, -5.32, -6.78]}}}, {"charge": "+1", "formation_energy_eV": {"HSE06": 3.09, "HISS": 3.08, "r²SCAN": 3.88}, "in_HSE06": {"net_spin_moment_mu_B": 1, "atoms": [{"atom": "Hf187", "bonds_angstrom": {"O259": 1.982, "O175": 2.01, "O210": 2.088, "O180": 2.099, "O191": 2.127}, "iao_charge": 1.47, "iao_charge_in_the_clean_stack": 1.55}, {"atom": "Hf263", "bonds_angstrom": {"O258": 2.022, "O248": 2.045, "O183": 2.05, "O251": 2.061, "O191": 2.239, "O225": 2.613, "O240": 2.822}, "iao_charge": 1.37, "iao_charge_in_the_clean_stack": 1.54}, {"atom": "Hf261", "bonds_angstrom": {"O239": 2.042, "O190": 2.104, "O232": 2.143, "O209": 2.152, "O193": 2.17, "O248": 2.191}, "iao_charge": 1.45, "iao_charge_in_the_clean_stack": 1.59}, {"atom": "Hf178", "bonds_angstrom": {"O240": 2.021, "O248": 2.032, "O199": 2.04, "O205": 2.052, "O225": 2.268, "O171": 2.336}, "iao_charge": 1.52, "iao_charge_in_the_clean_stack": 1.51}, {"atom": "O186", "bonds_angstrom": {"Hf185": 1.997, "Hf196": 2.072, "Hf181": 2.146}, "bond_angles_degrees": [100.9, 109.6, 148.1], "iao_charge": -0.74, "iao_charge_in_the_clean_stack": -0.75}, {"atom": "Hf226", "bonds_angstrom": {"O244": 2.07, "O243": 2.16, "O197": 2.166, "O182": 2.207, "O231": 2.219, "O253": 2.268, "O206": 2.408, "O262": 2.726}, "iao_charge": 1.65, "iao_charge_in_the_clean_stack": 1.64}, {"atom": "O233", "bonds_angstrom": {"Hf196": 2.079, "Hf250": 2.1, "Hf214": 2.4, "Hf184": 2.755}, "bond_angles_degrees": [80.2, 87.3, 99.8, 100.3, 154.1, 157.6], "iao_charge": -0.79, "iao_charge_in_the_clean_stack": -0.82}], "distances_across_the_defect_angstrom": {"Hf263–Hf261": 3.58, "Hf187–Hf263": 3.59, "Hf187–Hf261": 3.92}, "new_bonds_angstrom": {"O225–Hf263": 2.61}, "broken_bonds_angstrom": {"Hf178–O186": 2.88, "Hf226–O233": 3.3}, "largest_move_of_a_host_atom_angstrom": {"within 5 Å": 0.4, "beyond": 0.48}, "hirshfeld_spins": {"Hf263": 0.25, "Hf261": 0.23, "Hf187": 0.17, "O248": 0.06}, "hyperfine_couplings_MHz": [{"atom": "Hf263", "isotope": "Hf-177", "isotropic": 112.8, "principal_values": [104.3, 108.0, 126.0]}, {"atom": "Hf261", "isotope": "Hf-177", "isotropic": 84.1, "principal_values": [75.1, 78.3, 98.9]}, {"atom": "Hf187", "isotope": "Hf-177", "isotropic": 80.9, "principal_values": [71.7, 74.0, 96.9]}, {"atom": "O248", "isotope": "O-17", "isotropic": -34.2, "principal_values": [-48.4, -27.4, -26.7]}], "localised_orbitals": [{"eV": 2.45, "spin": "up", "filling": 1.0, "share_on_the_near_atoms": 0.86, "largest_shares": {"Hf263": 0.19, "Hf261": 0.17, "Hf187": 0.12, "O248": 0.12}}, {"eV": 4.17, "spin": "down", "filling": 0.0, "share_on_the_near_atoms": 0.57, "largest_shares": {"Hf261": 0.13, "Hf263": 0.12, "Hf187": 0.08, "O248": 0.06}}], "included_correction_for_periodic_images_eV": 0.05, "near_atoms_angstrom": {"O248": [1.44, -1.43, 0.65], "Hf187": [1.06, 1.44, -1.28], "Hf261": [-0.28, -2.16, -0.49], "Hf263": [1.03, 0.03, 2.02], "O191": [1.31, 1.88, 0.79], "O232": [0.52, -1.21, -2.24], "O210": [-0.66, 2.47, -0.69], "O239": [-2.26, -1.67, -0.54], "O183": [-0.44, 1.34, 2.58], "Hf212": [-0.48, 2.95, 1.29], "O190": [-1.08, -2.76, 1.35], "O259": [-0.06, 1.48, -2.91], "O246": [-2.61, 0.82, -1.79], "O180": [2.83, 0.38, -1.66], "O251": [-0.06, -1.13, 3.33], "O262": [-2.48, 2.35, 0.98], "O240": [3.73, 0.24, 1.21], "Hf178": [3.45, -1.73, 0.83], "O258": [2.21, 1.25, 3.13], "O199": [3.11, -2.32, -1.09], "O175": [1.65, 3.21, -2.03], "O209": [0.64, -4.1, -0.3], "O193": [-0.9, -3.47, -2.1], "Hf214": [-3.15, -2.89, 0.93], "O225": [2.93, -1.46, 3.02], "O182": [-1.19, 4.78, 0.42], "O244": [-1.54, 3.93, 2.85], "O205": [3.21, -3.61, 1.62], "Hf181": [2.47, -4.41, -1.05], "O171": [5.28, -0.99, -0.42], "O253": [-2.56, -4.82, 0.26], "O197": [-3.78, 4.39, -0.21], "O243": [-1.33, -5.12, 2.82], "Hf226": [-2.97, 4.93, 1.73], "O206": [-4.46, 3.19, 2.49], "O186": [4.51, -4.06, -0.47], "Hf185": [5.29, -2.64, -1.63], "O233": [-4.97, -4.35, 1.53], "Hf184": [-4.33, -5.38, -0.95], "Hf196": [4.62, -5.17, 1.27], "Hf250": [-4.92, -4.14, 3.62], "O231": [-4.47, 5.5, 3.26]}}, "change of HSE06's formation energy in a cell of twice the area, eV": 0.0}, {"charge": "0", "formation_energy_eV": {"HSE06": 6.33, "HISS": 6.77, "r²SCAN": 6.55}, "in_HSE06": {"net_spin_moment_mu_B": 0, "atoms": [{"atom": "Hf187", "bonds_angstrom": {"O259": 1.984, "O180": 2.107, "O210": 2.12, "O191": 2.171, "O175": 2.275, "O232": 2.471}, "iao_charge": 1.32, "iao_charge_in_the_clean_stack": 1.55}, {"atom": "Hf263", "bonds_angstrom": {"O248": 2.038, "O258": 2.078, "O183": 2.1, "O251": 2.146, "O191": 2.212, "O240": 2.569}, "iao_charge": 1.25, "iao_charge_in_the_clean_stack": 1.54}, {"atom": "Hf261", "bonds_angstrom": {"O239": 2.057, "O190": 2.084, "O232": 2.162, "O248": 2.18, "O209": 2.208, "O193": 2.231}, "iao_charge": 1.35, "iao_charge_in_the_clean_stack": 1.59}], "distances_across_the_defect_angstrom": {"Hf187–Hf263": 3.26, "Hf263–Hf261": 3.33, "Hf187–Hf261": 3.5}, "new_bonds_angstrom": {"Hf187–O232": 2.47}, "largest_move_of_a_host_atom_angstrom": {"within 5 Å": 0.2, "beyond": 0.08}, "localised_orbitals": [{"eV": 2.35, "spin": "both", "filling": 1.0, "share_on_the_near_atoms": 0.89, "largest_shares": {"Hf187": 0.23, "Hf263": 0.22, "Hf261": 0.18, "O248": 0.07}}], "included_correction_for_periodic_images_eV": 0.0, "near_atoms_angstrom": {"Hf187": [0.9, 1.18, -1.25], "Hf263": [1.05, 0.05, 1.8], "Hf261": [-0.2, -2.05, -0.46], "O248": [1.51, -1.69, 0.85], "O191": [1.32, 1.97, 0.73], "O232": [0.55, -1.06, -2.23], "O210": [-0.68, 2.5, -0.75], "O239": [-2.2, -1.61, -0.55], "O183": [-0.45, 1.35, 2.51], "O190": [-1.01, -2.7, 1.35], "Hf212": [-0.5, 2.98, 1.24], "O246": [-2.62, 0.86, -1.81], "O259": [-0.09, 1.48, -2.95], "O180": [2.82, 0.43, -1.69], "O251": [-0.01, -1.09, 3.27], "O262": [-2.5, 2.35, 0.96], "O240": [3.55, 0.13, 1.22], "O258": [2.16, 1.24, 3.09], "O193": [-0.84, -3.4, -2.11], "O175": [1.62, 3.19, -2.02], "O209": [0.65, -4.09, -0.31]}}, "change of HSE06's formation energy in a cell of twice the area, eV": 0.0}], "to_add_to_HSE06's_formation_energies_eV": {"with O from amorphous HfO₂ that is in equilibrium with the element Hf": -5.2}, "agreement_of_the_functionals": {"formation_energies_of_one_sign": "2 of 3"}, "run_times": ["r²SCAN relaxation in our DFT code, 11 runs (262 to 263 atoms): 159 to 1,078 s each on 16 vCPUs (AMD EPYC, Intel Xeon, Intel Xeon 6975P-C).", "search of the defect's forms with the learned potential PET-MAD, 2 runs (262 atoms): 301 to 395 s each on 16 vCPUs (AMD EPYC).", "r²SCAN single point with a search for lower states in our DFT code, 4 runs (262 to 263 atoms): 182 to 870 s each on 32 vCPUs (AMD EPYC, Intel Xeon).", "r²SCAN rough single points on the proposed forms in our DFT code (262 atoms): 80 s on 16 vCPUs (Intel Xeon).", "relaxations with a learned potential, and not DFT, 6 runs (262 atoms): 7 to 15 s each on one shared H100.", "HSE06 relaxation in our DFT code, 2 runs (263 to 526 atoms): 33 to 49 s each on one H200.", "HSE06 single point with a search for lower states in our DFT code, 6 runs (262 to 263 atoms): 1,140 to 2,365 s each on 32 vCPUs (AMD EPYC, Intel Xeon).", "HSE06 relaxation in our DFT code, 3 runs (262 atoms): 400 to 1,241 s each on 32 vCPUs (AMD EPYC, Intel Xeon).", "HISS single point with a search for lower states in our DFT code, 4 runs (262 to 263 atoms): 1,313 to 4,318 s each on 32 vCPUs (AMD EPYC, Intel Xeon).", "TASK single point with a search for lower states in our DFT code, 4 runs (262 to 263 atoms): 170 to 536 s each on 32 vCPUs (AMD EPYC, Intel Xeon).", "HSE06 relaxation in our DFT code, 3 runs (525 atoms): 68 to 155 s each on one H100."]}